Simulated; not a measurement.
{"formula": "HfZrNbAu", "space_group": "P4mm", "property": "Bader charges", "method": {"name": "r²SCAN, with Bader's analysis of the density", "program": "our DFT code", "known_error": "In our tests on over 100 crystals, our DFT code's and VASP's mean charges of an element differed by 0.01 e in the median, and by about 0.3 e at most, in perchlorates, where our DFT code's match a calculation with all the electrons."}, "notes": ["A Bader charge is not an oxidation state: in a salt it's usually smaller, and in an alloy it also counts how the atoms share the space.", "Our own script averages the atoms' charges, and gives any maximum of the density on a bond between two like atoms of a non-metal or metalloid to those atoms.", "Electrons between the atoms, as in an electride, count as an atom's unless the density has a maximum there.", "The values leave out spin–orbit coupling."], "values": {"mean_charges_e": {"Hf": 1.02, "Zr": 1.09, "Nb": -0.55, "Au": -1.56}, "mean_basin_volumes_Å3": {"Hf": 16.3, "Zr": 16.0, "Nb": 21.3, "Au": 25.3}}, "structure": {"cell": {"a": 3.429, "c": 6.712}, "sites": [["Hf", "1a", 0, 0, 0], ["Zr", "1a", 0, 0, 0.4883], ["Nb", "1b", 0.5, 0.5, 0.2426], ["Au", "1b", 0.5, 0.5, 0.7484]], "relaxed_in": "r²SCAN", "starting_structure": "a calculated one from the Alexandria database"}, "ground_state": {"method": "r²SCAN", "program": "our DFT code", "energy_above_hull_meV_per_atom": 54, "magnetic_order": "none"}, "run_times": {"this_property": ["Our DFT code, r²SCAN single point with Bader charges (4 atoms, 2,700 k-points): 25 s on 4 vCPUs (AMD EPYC)."]}}